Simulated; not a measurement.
{"formula": "Cu2HgIn2S5", "space_group": "Cm", "property": "point defect", "of": {"defect": "In on Hg's site"}, "method": {"name": "HSE06 supercell at one k-point, with the atoms held where r²SCAN left them after a search in PBEsol, and corrected for its size", "program": "VASP 6.6.1, with our DFT code for the band gap and the permittivities, and pydefect 0.10.1 for the correction", "known_error": "This sort of defect wasn't checked systematically, but donors' levels deeper than 0.1 eV were 0.3 eV from measured ones on average, and anion vacancies' 0.5 eV; those tests had no host whose gap r²SCAN closes."}, "notes": ["Charges from +1 to −1 were calculated, in a supercell of 50 atoms whose images lie 9.7 Å apart. There, at one mean-value k-point, away from Γ, VASP relaxed eleven defect structures with PBEsol, and then, with r²SCAN, the best at each charge that the defect held. A relaxation stops, often at its first step in the second functional, once it is predicted to gain under 4 meV more in the first or 8 meV in the second, and that gain is counted. One that runs out of steps may have up to 50 meV left. The size correction (after Kumagai and Oba) uses a static permittivity of 13.9 to 15.8 by axis, from our DFT code's perturbation theory with r²SCAN. That functional gives this crystal next to no gap, so the permittivity is a rough one, from a coarse k-mesh that avoids the points of high symmetry.", "A shallow level's depth isn't the hybrid's own, since the model takes its mass and permittivity from the study in r²SCAN.", "The remaining notes are on the crystal's structure and ground state.", "r²SCAN puts Cu's and Ag's filled d levels too high, so such a compound's gap is typically 0.6 to 1.1 eV too narrow, and can close."], "caution": "Some of these results are doubtful; see the notes after them.", "structure": {"cell": {"a": 20.693, "b": 3.966, "c": 5.594, "beta": 105.4}, "sites": [["Cu", "2a", 0, 0, 0], ["Cu", "2a", 0.1904, 0, 0.1943], ["Hg", "2a", 0.4031, 0, 0.4162], ["In", "2a", 0.5949, 0, 0.6054], ["In", "2a", 0.7924, 0, 0.8068], ["S", "2a", 0.0946, 0, 0.3321], ["S", "2a", 0.2857, 0, 0.526], ["S", "2a", 0.4997, 0, 0.7936], ["S", "2a", 0.6939, 0, 0.9818], ["S", "2a", 0.9012, 0, 0.1216]], "relaxed_in": "r²SCAN", "starting_structure": "a calculated one, made by putting other elements into a structure from the Materials Project or the Crystallography Open Database and relaxing it with the learned potential PET-OMat"}, "values": {"host_band_gap_eV": 0.74, "stable_charges": [1, 0], "transition_levels": [{"charges": "+1/0", "above_valence_band_eV": 0.74, "below_conduction_band_eV": 0.0, "kind": "shallow donor"}]}, "ground_state": {"method": "r²SCAN", "program": "our DFT code", "energy_above_hull_meV_per_atom": 13, "magnetic_order": "none"}, "notes_on_the_results": {"notes": ["VASP then ran HSE06 on two of the defect's structures and on the perfect cell, with the atoms held. Those are the states that were stable in r²SCAN or might become so, and the hybrid hasn't tested any other charge. The valence-band top is the perfect cell's highest level, moved by r²SCAN's step from its k-point to the true top, and the gap of 0.7 eV is HSE06's by our DFT code. Spin–orbit coupling is left out, and may narrow that gap by up to a few tenths of an eV.", "As the Fermi level rises through the gap, the defect's charge goes from +1 to 0. (+1/0) is shallow: no deeper state of its electron was found, and a hydrogen-like model with a calculated band mass of 0.094 free-electron masses binds it by under 0.01 eV. No negative state was found to be stable in the gap.", "Counting from the valence-band top, the study from r²SCAN's energies, in the same gap, has (+1/0) shallow, under 0.01 eV from the conduction-band bottom by a hydrogen-like model.", "At a charge of +1, it has 4 S at 2.48 to 2.56 Å, where Hg had 4 S at 2.49 to 2.66 Å.", "With so narrow a gap in r²SCAN the bands are far from parabolic, so the band mass is rough, and so is a shallow level's depth. Only the nearest neighbours are listed, so longer bonds may be left out.", "In r²SCAN the crystal's bands meet or nearly do, so its step to the valence-band top is rough."]}, "run_times": {"this_property": ["Our DFT code, r²SCAN single point (10 atoms, 40 k-points): 10 s on 4 vCPUs (AMD EPYC).", "Our DFT code, HSE06 single point with band energies, 2 runs (10 atoms, 100 k-points): 4.4 min (bands at 1 k-point) and 7.2 min (bands at 5 k-points) on 16 vCPUs (AMD EPYC).", "Our DFT code, HSE06 single point (10 atoms, 100 k-points): 3.1 min on 16 vCPUs (AMD EPYC).", "Our DFT code, r²SCAN single point with band energies (10 atoms, 100 k-points, bands at 4 k-points): 22 s on 4 vCPUs (AMD EPYC).", "Our DFT code, r²SCAN DFPT permittivity and Born charges with their ground state (10 atoms, 48 k-points): 2.5 min on 16 vCPUs (AMD EPYC).", "Our DFT code, r²SCAN DFPT Γ-point phonons with their ground state (10 atoms, 48 k-points): 17 min on 16 vCPUs (AMD EPYC).", "pydefect, finite-size charge corrections, 14 runs: 2 to 3 s each on 4 vCPUs (AMD EPYC), summing to 32 s.", "Its runs, timed or not, include those on the perfect crystal, and the semilocal search for the defect's structures."]}}